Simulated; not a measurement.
{"formula": "RbHTe", "space_group": "Amm2", "property": "spin–orbit splittings at the band edges", "method": {"name": "r²SCAN with spin–orbit coupling", "program": "dft", "known_error": "In our tests on 11 semiconductors with no atom heavier than tellurium, r²SCAN's split-off energies were typically 5% under the measured ones (in Carrier and Wei, arXiv:cond-mat/0403409), while its gaps are usually too narrow, and its spin splittings have had only one test against measurement (Sakano et al., arXiv:1205.3005)."}, "notes": ["The bands, and so the gap, were made self-consistent with spin–orbit coupling, with no atom moved.", "Coordinates of k are in the reciprocal axes of the conventional cell.", "The remaining notes are on the crystal's structure and ground state.", "Without spin–orbit coupling, a narrow gap in r²SCAN+rVV10 of a compound of Sb, Te, Hg or Tl can be too wide as well as too narrow.", "With spin–orbit coupling a gap in r²SCAN+rVV10 is usually too narrow, so it needn't be nearer the real one than the gap without."], "caution": "The crystal's structure or ground state is in some doubt; see the notes after the results.", "values": {"r²SCAN_gap_without_the_coupling_eV": 0.68, "r²SCAN_gap_with_the_coupling_eV": 0.47, "valence_top_at": "Γ", "conduction_bottom_at": "near k = (0.5, 0.39, 0)", "valence_spin_splitting_meV": 0, "valence_spin_splitting_coefficient_α_eV_Å": "under 0.05", "conduction_spin_splitting_meV": 1}, "structure": {"cell": {"a": 6.424, "b": 5.845, "c": 10.003}, "sites": [["Rb", "2a", 0, 0, 0], ["Rb", "2b", 0.5, 0, 0.3294], ["H", "4d", 0, 0.0644, 0.3034], ["Te", "4c", 0.2807, 0, 0.6645]], "relaxed_in": "r²SCAN+rVV10", "starting_structure": "a calculated one from the Alexandria database"}, "ground_state": {"method": "r²SCAN+rVV10", "program": "dft", "energy_above_hull_meV_per_atom": 10, "magnetic_order": "none"}, "notes_on_the_results": {"notes": ["Without the coupling, neither edge is a threefold level that lies clear of the other bands, so no split-off energy is given.", "Spins at the valence edge: the band's two branches lie within 1 meV of each other. Near Γ they have no splitting that is linear in k, or one with a coefficient under 0.05 eV Å.", "Spins at the conduction edge: the band's two branches lie 1.1 meV apart. The edge is a valley away from the k-points at which time reversal makes them meet, so it has no linear coefficient. Of such points the band comes nearest to the edge at the zone-boundary point k = (0.5, 0.5, 0.5), 4.3 meV higher, near which its branches part by 2αk, with α of 0.18 eV Å along [1 0 0] and next to nothing across it.", "The remaining notes are on the crystal's structure and ground state.", "Learned potentials relaxed some other structures of this formula and put them higher, and DFT didn't calculate them, so one may still be lower."]}, "run_times": {"this_property": ["r²SCAN single point, 2 runs (6 atoms): 4 s (48 k-points) and 13 s (192 k-points) on 4 vCPUs.", "r²SCAN single point with band energies, 2 runs (6 atoms, 135 k-points): 12 s (bands at 109 k-points) and 16 s (bands at 23 k-points) on 4 vCPUs.", "r²SCAN+SOC single point with band energies (6 atoms, 72 k-points, with a search for the band edges over many further k-points): 33 s on 16 vCPUs (Intel Xeon).", "Together these used 12 vCPU-minutes."]}}